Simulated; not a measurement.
{"formula": "Cu2AsTe4", "space_group": "P-42m", "property": "plasma frequency and Fermi velocity", "method": {"name": "r²SCAN+rVV10", "program": "The DFT code and BoltzTraP2 26.3.1", "known_error": "In our tests on 28 metals, its plasma frequencies missed the measured ones by 13% in the median and were mostly too high, most of all in the magnets Fe and FeSn, at 1.7 and 2.6 times the measured."}, "notes": ["BoltzTraP2 interpolated the bands from 273 irreducible k-points. The sums over the Fermi surface are at 300 K, without spin–orbit coupling. The plasma frequency is Drude's, unscreened. All electrons are taken to have one mean free path λ, which isn't calculated. Correlations that make electrons heavier are left out."], "values": {"plasma_frequency_eV": 2.9, "rms_fermi_velocity_1e5_m_per_s": 4.11, "resistivity_times_mean_free_path_1e-16_ohm_m2": 24.8, "lowest_plasma_frequency_eV": 2.61, "highest_plasma_frequency_eV": 3.04, "resistivity_times_mean_free_path_along_best_axis_1e-16_ohm_m2": 23.3, "resistivity_times_mean_free_path_along_worst_axis_1e-16_ohm_m2": 28.7}, "structure": {"cell": {"a": 5.991, "c": 5.38}, "sites": [["Cu", "2e", 0.5, 0, 0], ["As", "1b", 0.5, 0.5, 0.5], ["Te", "4n", 0.2307, 0.2307, 0.2524]], "relaxed_in": "r²SCAN+rVV10", "starting_structure": "a calculated one from the Alexandria database"}, "ground_state": {"method": "r²SCAN+rVV10", "program": "dft", "energy_above_hull_meV_per_atom": 81, "magnetic_order": "none"}, "notes_on_the_results": {"notes": ["The plasma frequency is 3.04 eV in the ab plane and 2.61 along c, with a root mean square of 2.90. On their own k-mesh, these sums have 0.53 states per eV and atom at the Fermi level.", "The resistivity times λ is 23.3 × 10⁻¹⁶ Ω m² in the ab plane and 28.7 along c, with a harmonic mean of 24.8."]}, "run_times": {"this_property": ["r²SCAN+rVV10 single point with band energies (7 atoms, 250 k-points, bands at 54 k-points): 24 s on 4 vCPUs (Intel Xeon).", "r²SCAN+rVV10 single point with band energies, 4 runs (7 atoms, 250 k-points): from 7 s (bands at 115 k-points) to 15 s (bands at 320 k-points) on 16 vCPUs, summing to 47 s.", "BoltzTraP2, band interpolation and Boltzmann transport, 3 runs (7 atoms, 4 bands): from 3 s (54 irreducible k-points) to 4 s (273 irreducible k-points) on 4 vCPUs (AMD EPYC), summing to 10 s.", "Together these used 15 vCPU-minutes."]}}